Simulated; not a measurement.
{"film": "amorphous In–Ga–Zn oxide (In:Ga:Zn = 3:1:2)", "defect": "one H in an oxygen vacancy", "method": "Plane-wave PAW DFT in VASP 6.6.1, with the potentials In_d, Ga_d_GW, Zn, O and H, at 450 eV, in a periodic amorphous cell of about 72 metal atoms, made self-consistent at the one k-point (¼, ¼, ¼). Each run begins with a rough one in PBEsol, which in a charged cell gives a BRMIX warning, as it starts from neutral atoms. Every run is a single point at a structure that r²SCAN relaxed in our DFT code, in a cell that a learned potential had quenched. A defect's structure is a minimum from a search about one site. It needn't be the lowest there, nor its charge the stable one. The cell has one defect for about 100 O, and a uniform background cancels any charge. Its O are matched to the perfect film's by the least movement, which also names any vacant site, and a distance from the defect is from the nearest of that site and its H. r²SCAN and LAK are meta-GGAs, and HSE06 is a screened hybrid. A quadrupole coupling, as NMR sees it, is C_Q = eQV_zz/h, where V_zz is the largest principal value in size of the electric field gradient at the nucleus, with the atoms at rest and no spin. η is that tensor's asymmetry, from 0 to 1, and near 1 the sign of C_Q means little. Q is 2.85783 for ²H, −25.58 for ¹⁷O, 772 for ¹¹⁵In, 107 for ⁷¹Ga and 122 for ⁶⁷Zn, in mb (Pyykkö, Mol. Phys. 116, 1328, 2018), the last good to 8%. The cores are frozen, so their polarisation is left out. The atoms described are any H, any hydroxyl's O, the nearest metal to any H on metal and, where electrons are trapped, the nearby metal or pair of metals whose spheres gain most s electrons in r²SCAN. Beside an H, those must also match the metals that hold the electrons in our DFT code. If that leaves no O or no metal, the most changed one is added, which is that within 4 Å whose 1s level the defect moves most, up or down. In, Ga and Zn count as bonded to O within 2.65, 2.35 and 2.5 Å, and to H within 2.45, 2.2 and 2.25, and H to O within 1.3.", "film's_making": "The film is modelled by 7 cubic, periodic and stoichiometric cells of 168 atoms, with no surface and no hydrogen of their own. A learned potential cooled each from a melt, at 10 K/ps from 1,900 to 700 K, at no pressure. 1 more of this film's cells was dropped for beginning to crystallise. r²SCAN relaxed the cells to zero pressure, though a cube keeps a shear stress of about 1 GPa, and aged them: it put a vacancy (neutral, and +2) or a proton at each O, or a hydride beside each metal atom, relaxed, undid that and relaxed again, and kept any form that was over 0.04 eV lower with no O–O or metal–metal bond. A wider search can still find lower ones. A sputtered or ALD film isn't made so, and its structure may differ.", "known_errors": "Against PySCF's r²SCAN with all electrons in 11 small molecules, the gradients at In, Ga and Zn were on average 10 to 12% too small with the usual potentials, and 2 to 4% with semicore ones, which free the next s and p shells. With either they were about 4% too small at O, and 3% too large at H. In four cells of amorphous InGaZnO₄, semicore potentials raised In's by 10%, Ga's by 9% and Zn's by 4%. No value here is corrected for that. In five defects' cells with the usual potentials, a cutoff of 600 eV or four k-points moved an element's in r²SCAN by under 1% on average. No larger cell was tried, and no second code has repeated a film.", "lab_check": "Against seven measured couplings of Zn, Ga and O in crystalline oxides and hydroxides, r²SCAN's median miss was 20%, which misses our bar of 15%, LAK's 20% and HSE06's 18%. r²SCAN's were 20 to 26% too small at three Ga, 43% at the one Zn, and up to 17% too large at three O. With semicore potentials, which we tried afterwards, its median miss was 18%. We found none at In or H, or in a film.", "series": "Quadrupole couplings: single H atoms in oxygen vacancies in amorphous In–Ga–Zn oxide (In:Ga:Zn = 3:1:2)", "cell": {"name": "cell 2, site 145", "atoms_with_no_defect": "In36 Ga12 Zn24 O96", "side_Å": 12.87, "film's_density_g/cm³": 6.19}, "charge": "+1", "hydrogen_is": "H on metal", "metals_about_the_vacant_site_in_the_perfect_film": "In2Ga", "atoms_within_4_Å_of_the_defect_or_described_below,_by_their_numbers_in_this_cell,_xyz_in_Å": "the vacant site: 0.08 0.43 -0.27; H 167: 0.00 0.00 0.00; In 9: -0.44 -1.30 -1.13; O 133: 0.53 2.34 0.75; In 2: 1.38 0.63 1.71; Ga 46: -0.27 2.74 -0.95; O 158: -0.57 -2.89 0.40; O 141: 3.07 0.29 0.24; O 73: -1.94 2.73 0.17; O 81: 1.44 -1.94 -1.97; O 99: -0.46 1.11 2.90; O 149: 1.53 2.86 -1.67; O 127: 1.61 -1.33 2.38; Ga 45: -1.09 2.53 1.81; O 93: -0.36 -0.17 -3.36; O 101: -1.34 2.43 -2.43; O 146: -2.28 -1.22 -2.02; Zn 57: 3.18 1.83 -1.10; Zn 68: 1.55 -0.25 -3.56; In 13: 3.29 -1.17 -1.38; Zn 51: -1.46 -0.49 3.46; O 134: 3.07 0.52 -2.60; Ga 43: -0.55 1.58 -3.83; In 8: 0.29 -3.10 2.38", "nuclei": [{"nucleus": "²H of atom 167", "is": "an H on metal", "neighbours_(and_how_many_O_each_metal_has)": "In at 1.78 Å (4 O), In at 2.29 Å (5 O); nearest O at 2.52 and 2.97 Å", "C_Q_MHz": {"r²SCAN": 0.06, "LAK": 0.063, "HSE06": 0.061}, "η": {"r²SCAN": 0.08, "LAK": 0.08, "HSE06": 0.09}}, {"nucleus": "¹⁷O of atom 146", "is": "the most changed O within 4 Å", "neighbours_(and_how_many_O_each_metal_has)": "Zn at 1.85 Å (4 O), In at 2.05 Å (4 O), In at 2.14 Å (6 O)", "from_the_defect_Å": 3.28, "in_the_perfect_film": "Zn at 1.88 Å (4 O), In at 2.13 Å (5 O), In at 2.21 Å (6 O), Zn at 2.22 Å (4 O)", "moved_from_there_Å": 0.31, "in_the_perfect_film_in_r²SCAN": {"C_Q_MHz": -3.25, "η": 0.83}, "C_Q_MHz": {"r²SCAN": 5.06, "LAK": 4.7, "HSE06": 5.32}, "η": {"r²SCAN": 0.64, "LAK": 0.65, "HSE06": 0.64}}, {"nucleus": "¹¹⁵In of atom 9", "is": "the nearest metal to an H on metal", "neighbours": "O at 2.05, 2.15, 2.21 and 2.50 Å; H at 1.78 Å; nearest metal Zn at 3.31 Å", "from_the_defect_Å": 1.78, "in_the_perfect_film": "O at 2.04, 2.13, 2.17, 2.19 and 2.33 Å; nearest metal Zn at 3.21 Å", "moved_from_there_Å": 0.23, "in_the_perfect_film_in_r²SCAN": {"C_Q_MHz": -110, "η": 0.94}, "C_Q_MHz": {"r²SCAN": -245, "LAK": -241, "HSE06": -258}, "η": {"r²SCAN": 0.9, "LAK": 0.91, "HSE06": 0.89}}], "other_atoms_within_4_Å": {"columns": "the atom (and its neighbours), its distance from the defect in Å, C_Q in MHz in the perfect film in r²SCAN, the same here in r²SCAN, LAK and HSE06, and η here in r²SCAN", "rows": ["O 133 (InGa2, was InGa3) 2.21 1.69 3.43 3.24 3.56 0.83", "In 2 (5 O and 1 H, was 6 O) 2.29 -143 -234 -234 -250 0.60", "Ga 46 (5 O) 2.43 12.5 19.6 19.9 20.4 0.77", "O 158 (In2Ga) 2.97 6.77 6.25 5.85 6.49 0.47", "O 141 (In3Zn) 3.03 -2.75 -2.69 -2.51 -2.88 0.20", "O 73 (Ga2Zn2) 3.09 -3.34 -3.18 -3.01 -3.28 0.62", "O 81 (In3Zn) 3.11 4.10 4.18 3.89 4.39 0.29", "O 99 (In2GaZn) 3.14 2.11 -1.88 -1.79 1.97 0.93", "O 149 (InGa2Zn) 3.16 -3.20 -2.67 -2.53 -2.77 0.54", "O 127 (In3) 3.17 5.97 6.02 5.56 6.37 0.48", "Ga 45 (5 O) 3.18 -17.0 -18.6 -18.8 -19.4 0.74", "O 93 (In2GaZn) 3.18 3.27 3.39 3.21 3.53 0.45", "O 101 (Ga2Zn) 3.28 5.50 5.57 5.23 5.75 0.23", "Zn 57 (5 O) 3.50 22.2 21.2 21.7 21.4 0.73", "Zn 68 (5 O) 3.67 25.9 28.3 29.0 29.1 0.55", "In 13 (5 O) 3.76 -321 -326 -322 -349 0.61", "Zn 51 (4 O) 3.79 25.3 24.9 25.3 25.3 0.34", "O 134 (InZn3) 3.79 3.26 3.10 2.94 3.18 0.47", "Ga 43 (4 O) 3.80 21.4 22.6 22.6 23.4 0.34", "In 8 (5 O) 3.91 122 141 137 149 0.97"]}, "run_times": ["r²SCAN ground state, with core levels and field gradients, in VASP, 2 runs (168 atoms): 549 to 660 s each on 16 vCPUs (AMD EPYC).", "LAK ground state, with core levels and field gradients, in VASP (168 atoms): 659 s on 16 vCPUs (Intel Xeon).", "HSE06 ground state, with core levels and field gradients, in VASP (168 atoms): 3,500 s on 16 vCPUs (Intel Xeon)."]}